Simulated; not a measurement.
{"subject": "GaN with Ge on 2.78% of the Ga sites (1.2×10²¹ cm⁻³)", "series": ["Dopants on 2.78% of the Ga sites of GaN (1.2×10²¹ cm⁻³)", "Ge on Ga in GaN"], "host": {"name": "GaN", "space_group": "P6_3mc", "conventional_vectors_ang": {"a": [1.592, 2.757, 0.0], "b": [1.592, -2.757, 0.0], "c": [0.0, 0.0, -5.184]}, "about": "Its lattice was relaxed beforehand in our DFT code, with r²SCAN.", "conduction_edge_at": "Γ", "valence_edge_at": "Γ"}, "cell": {"about": "One neutral dopant in a periodic cell with the undoped lattice, so the dopants form an ordered array, all of them substitutional, with no pairs, clusters or compensating defects. It doesn't show whether so much can be dissolved, or how much of it would be active in a real sample. In particular, one neutral dopant can't form a negative DX centre by taking another's electron.", "formula": "Ga35N36Ge", "nearest_dopants_apart_ang": 9.6, "vectors_ang": [[4.776, -8.272, 0.0], [-4.776, -8.272, 0.0], [0.0, 0.0, -10.369]]}, "structure": {"method": "r²SCAN in VASP 6.6.1 (our patched build), on a k-mesh of 3×3×3, through Γ, with our own optimiser. PBEsol first relaxed 6 starts with no symmetry in a cell of 72 atoms: the dopant on its site, with its neighbours moved out or in, with a bond broken in either of two ways, and shaken. r²SCAN then relaxed the lowest few there, each with the symmetry that it nearly had, and the best once more with no symmetry and a bond stretched. A form with less symmetry is taken only if it's lower by about 0.03 eV. In r²SCAN, a dopant whose valence differs from the replaced atom's began with a moment, and unless one is given lost it, or was lower without it. A hybrid's own relaxation, which wasn't run, might trap a carrier that this leaves free.", "site": "Ga site, beside 4 N", "point_group": "3m", "keeps_the_site's_symmetry": true, "dopant's_move_ang": 0.0, "bonds_ang": ["N 1.889", "N 1.889", "N 1.889", "N 1.894"], "the_replaced_atom's_bonds_ang": ["N 1.946", "N 1.946", "N 1.946", "N 1.954"], "atoms_near_the_dopant_ang": ["Ge 0.000 0.000 0.000", "N 0.000 1.784 -0.623", "N -1.545 -0.892 -0.623", "N 1.545 -0.892 -0.623", "N 0.000 0.000 1.894", "Ga 0.000 1.857 2.593", "Ga -1.608 -0.929 2.593", "Ga 1.608 -0.929 2.593", "Ga 0.000 1.836 -2.614", "Ga -1.590 -0.918 -2.614", "Ga 1.590 -0.918 -2.614", "Ga -1.588 -2.775 0.007", "Ga 1.609 2.763 0.007", "Ga 1.588 -2.775 0.007", "Ga 3.197 0.012 0.007", "Ga -1.609 2.763 0.007", "Ga -3.197 0.012 0.007", "N 0.000 0.000 -3.238", "N 0.000 -3.676 -0.642", "N 3.184 1.838 -0.642", "N -3.184 1.838 -0.642", "N -1.591 -2.758 1.952", "N 1.593 2.757 1.952", "N 1.591 -2.758 1.952", "N 3.184 0.001 1.952", "N -1.593 2.757 1.952", "N -3.184 0.001 1.952"]}, "lattice_strain": {"method": "r²SCAN in VASP 6.6.1 (our patched build): the doped cell's stress, less the undoped cell's and corrected for the plane waves' cutoff and the forces left on its atoms, over the host's stiffness. This is the strain that would free the cell, to first order, averaged over the dopant's orientations. It includes the free carriers' own effect. The bands below are at the undoped lattice, and the gap's further change is the undoped host's under this strain, in r²SCAN.", "known_error": "Against measured lattices, for 17 dopants in Si, Ge, diamond, GaAs, GaSb and two oxides, the median error in the strain over the dopants' density was 0.25 Å³, or 9%, with every sign right, which passed our check. In those oxides, Nb's in SrTiO₃ was 1% too large, and Sn's in In₂O₃ 37% too small. It has no layered host.", "mean_linear_strain_percent": 0.171, "by_axis_percent": {"across c": 0.129, "along c": 0.253}, "linear_strain_over_the_dopants'_density_ang3": 1.4, "gap's_further_change_eV": -0.04}, "bands": {"method": "Each method is a self-consistent run in VASP 6.6.1 (our patched build) on the structure above, with a Gaussian smearing of 0.08 eV and no spin–orbit coupling. Our own script unfolds its orbitals by projecting them on the host's Bloch states. A doped cell's band edge is where most of the weight of the host's edge state has gone, so the dopant's own states may lie in the gap beyond it. Where the dopant splits degenerate states, an edge or valley is the mean of those that fold onto one k-point of the cell. Changes are from the same cell with no dopant, and an edge's own shift is against the mean potential at the cores of the host's atoms beyond the dopant's neighbours. A share on an atom is that of the weight within all the atoms' spheres. Carriers count as free where over half of their orbital (or 35%, if that gives a whole number of them) lies on the host's few states nearest the edge, or nearly all on its nearest dozen, and the edge itself holds some. Two filled orbitals that share one such state evenly count as one. The plane waves reach 430 eV, with the PAW files Ga_d_GW, Ge_d_GW and N_GW. The undoped host's Fermi surface for that many carriers comes from fine k-meshes of its primitive cell, in the same method, at 0 K, and gives the rigid bands' values. The unfolded band's shift and slope at one pair of k-points then give the values with the dopant, and those with the same carriers in a uniform background in its place. Those points lie away from the array's Bragg planes, on HSE06's surface for the nearest of 0.5, 1, 2 or 3 carriers in the cell. An ordered array also slows an orbital just by mixing in the host's states that it folds nearby, as a random alloy wouldn't. So the slope is divided by that which the same mixture of up to 14 of the nearest would have in the rigid bands. The Fermi level and the edges keep the array's repulsion between those states, except among nearly level ones, whose mean is taken. The optical mass is ne²/ε₀ωp², with ωp unscreened, so a measured plasma edge lies lower by about √ε∞. It has no enhancement by phonons. None of these functionals has the carriers' dynamical screening, which narrows a real doped crystal's gap, and only the hybrid has part of their exchange. The absorption edge is the lowest vertical transition that the carriers don't block, whether or not it's allowed, with no excitons or band tails. The band that holds no carriers is taken to shift as its edge does. The array folds host states near the conduction edge onto each other, and the dopant's self-consistent potential mixes them. The scattering potential is the root-mean-square matrix element between those that first become nearly level, about 1.21 eV from the edge and 0.61 Å⁻¹ apart, times the cell's volume. Where a second band is nearly level at the same wavevector, the mean includes the element with it too, which may be zero by symmetry. In the Born approximation the rate of scattering between them goes as its square. It isn't a mobility, and says nothing of scattering between other states. It's left out where the dopant mixes them strongly with further levels.", "known_error": "The masses missed our check against measured plasma energies: for 10 pairs of host and dopant, HSE06's median error was 32%, and the meta-GGAs' 19 to 34%. In HSE06, Mo in In₂O₃ got no mass, and counts as a miss. P in Ge was within 1%, Sn in In₂O₃ about 10% too light, C in GaAs 45% too heavy, and Nb in SrTiO₃ 65% too light. Two labs' masses for Al in ZnO themselves differ by a factor of 1.8. The rise of the absorption edge, or of the Fermi level over the valence edge, missed our check: for 10 donors in oxides and GaN, HSE06's was always above the measured one, by a median of 0.24 eV, or 82%, and the meta-GGAs' by 0.23 to 0.29 eV. It had the right order in 39 of the 41 pairs of one lab's samples that differ by over 0.05 eV. The gap's narrowing by carriers missed our check: for Si in β-Ga₂O₃ and Zn in GaAs, HSE06 gave only about 12% of that inferred from measurements, and the meta-GGAs about 5%. In our tests on F in ZnO and Al in Si, a cutoff of 620 eV with finer grids moved the meta-GGAs' change of gap, Fermi level and mass by at most 1%. For Al in 54 atoms of Si, a finer k-mesh moved HSE06's by 3%, 1% and under 1%. The array's shape matters. For 147 dopants in two shapes of cell, scaled to one concentration, r²SCAN's change of gap differed by a median of 0.012 eV (28% of it), and for one in ten by over 0.04 eV, or more than its own size. Between two shapes of cell, for 120 donors and acceptors in r²SCAN, the dopant's effect on the Fermi level differed by a median of 0.006 eV (2% of its depth), and for one in ten by over 0.04 eV (9%). Its effect on the mass differed by under 4% of the mass for nine in ten.", "HSE06, a screened hybrid": {"k_mesh": "2×2×2, shifted off Γ", "spin": "It was run without spin.", "outcome": "Each dopant gives 1 free electron to the host's conduction band, or 1.2×10²¹ cm⁻³.", "undoped_gap_eV": 3.199, "gap_change_eV": -0.173, "conduction_edge": {"shift_eV": -0.217, "weight_kept_percent": 99, "on_the_dopant_percent": 2.4}, "valence_edge": {"shift_eV": -0.045, "weight_kept_percent": 97, "on_the_dopant_percent": 0.2}, "free_electrons": {"with_the_dopant": {"fermi_level_above_the_conduction_edge_eV": 1.359, "fermi_level_above_the_valence_edge_eV": 4.385, "absorption_edge's_rise_eV": 1.382, "optical_mass_in_electron_masses": 0.435, "unscreened_plasma_energy_eV": 1.97}, "undoped_in_a_uniform_background": {"gap_change_eV": -0.132, "fermi_level_above_the_conduction_edge_eV": 1.37, "absorption_edge's_rise_eV": 1.433, "optical_mass_in_electron_masses": 0.436, "unscreened_plasma_energy_eV": 1.97}, "undoped_with_rigid_bands": {"fermi_level_above_the_conduction_edge_eV": 1.329, "absorption_edge's_rise_eV": 1.524, "optical_mass_in_electron_masses": 0.446, "optical_mass_by_axis": {"across c": 0.464, "along c": 0.412}, "unscreened_plasma_energy_eV": 1.94, "states_at_the_fermi_level_per_eV_cm3": 2e+21}}, "band_at_the_fermi_surface": {"slope_over_the_undoped_band's": 1.02, "with_only_the_seven_nearest_put_down_to_the_array": 1.02, "with_the_array's_own_slowing": 1.0, "weight_kept_percent": 96, "on_the_dopant_percent": 2.9, "mostly_in_its_shell": "s", "on_the_replaced_atom_when_undoped_percent": 1.0}, "scattering_potential_for_electrons_eV_ang3": 79.0}, "r²SCAN, a meta-GGA": {"k_mesh": "4×4×4, shifted off Γ", "spin": "It was run without spin.", "outcome": "Each dopant gives 1 free electron to the host's conduction band, or 1.2×10²¹ cm⁻³.", "undoped_gap_eV": 2.327, "gap_change_eV": -0.069, "conduction_edge": {"shift_eV": -0.114, "weight_kept_percent": 99, "on_the_dopant_percent": 2.3}, "valence_edge": {"shift_eV": -0.045, "weight_kept_percent": 96, "on_the_dopant_percent": 0.2}, "free_electrons": {"with_the_dopant": {"fermi_level_above_the_conduction_edge_eV": 1.333, "fermi_level_above_the_valence_edge_eV": 3.591, "absorption_edge's_rise_eV": 1.45, "optical_mass_in_electron_masses": 0.463, "unscreened_plasma_energy_eV": 1.91}, "undoped_in_a_uniform_background": {"gap_change_eV": -0.023, "fermi_level_above_the_conduction_edge_eV": 1.343, "absorption_edge's_rise_eV": 1.506, "optical_mass_in_electron_masses": 0.462, "unscreened_plasma_energy_eV": 1.91}, "undoped_with_rigid_bands": {"fermi_level_above_the_conduction_edge_eV": 1.338, "absorption_edge's_rise_eV": 1.524, "optical_mass_in_electron_masses": 0.462, "optical_mass_by_axis": {"across c": 0.482, "along c": 0.428}, "unscreened_plasma_energy_eV": 1.91, "states_at_the_fermi_level_per_eV_cm3": 2e+21}, "rigid_bands'_change_with_spin_orbit_coupling": {"fermi_level's_depth_eV": 0.0, "optical_mass_percent": 0}}, "band_at_the_fermi_surface": {"slope_over_the_undoped_band's": 1.0, "with_only_the_seven_nearest_put_down_to_the_array": 1.0, "with_the_array's_own_slowing": 0.98, "weight_kept_percent": 96, "on_the_dopant_percent": 3.0, "mostly_in_its_shell": "s", "on_the_replaced_atom_when_undoped_percent": 1.0}, "scattering_potential_for_electrons_eV_ang3": 70.0}, "TASK, a meta-GGA made for band gaps": {"k_mesh": "4×4×4, shifted off Γ", "spin": "It was run without spin.", "outcome": "Each dopant gives 1 free electron to the host's conduction band, or 1.2×10²¹ cm⁻³.", "undoped_gap_eV": 2.987, "gap_change_eV": -0.093, "conduction_edge": {"shift_eV": -0.14, "weight_kept_percent": 98, "on_the_dopant_percent": 2.5}, "valence_edge": {"shift_eV": -0.047, "weight_kept_percent": 96, "on_the_dopant_percent": 0.2}, "free_electrons": {"with_the_dopant": {"fermi_level_above_the_conduction_edge_eV": 1.32, "fermi_level_above_the_valence_edge_eV": 4.213, "absorption_edge's_rise_eV": 1.416, "optical_mass_in_electron_masses": 0.445, "unscreened_plasma_energy_eV": 1.94}, "undoped_in_a_uniform_background": {"gap_change_eV": -0.045, "fermi_level_above_the_conduction_edge_eV": 1.334, "absorption_edge's_rise_eV": 1.478, "optical_mass_in_electron_masses": 0.443, "unscreened_plasma_energy_eV": 1.95}, "undoped_with_rigid_bands": {"fermi_level_above_the_conduction_edge_eV": 1.325, "absorption_edge's_rise_eV": 1.514, "optical_mass_in_electron_masses": 0.444, "optical_mass_by_axis": {"across c": 0.465, "along c": 0.409}, "unscreened_plasma_energy_eV": 1.95, "states_at_the_fermi_level_per_eV_cm3": 2e+21}}, "band_at_the_fermi_surface": {"slope_over_the_undoped_band's": 1.0, "with_only_the_seven_nearest_put_down_to_the_array": 0.99, "with_the_array's_own_slowing": 0.98, "weight_kept_percent": 96, "on_the_dopant_percent": 3.4, "mostly_in_its_shell": "s", "on_the_replaced_atom_when_undoped_percent": 1.0}, "scattering_potential_for_electrons_eV_ang3": 80.0}, "LAK, a meta-GGA made for gaps and bonding": {"k_mesh": "4×4×4, shifted off Γ", "spin": "It was run without spin.", "outcome": "Each dopant gives 1 free electron to the host's conduction band, or 1.2×10²¹ cm⁻³.", "undoped_gap_eV": 2.704, "gap_change_eV": -0.073, "conduction_edge": {"shift_eV": -0.117, "weight_kept_percent": 98, "on_the_dopant_percent": 2.4}, "valence_edge": {"shift_eV": -0.044, "weight_kept_percent": 96, "on_the_dopant_percent": 0.2}, "free_electrons": {"with_the_dopant": {"fermi_level_above_the_conduction_edge_eV": 1.293, "fermi_level_above_the_valence_edge_eV": 3.925, "absorption_edge's_rise_eV": 1.405, "optical_mass_in_electron_masses": 0.46, "unscreened_plasma_energy_eV": 1.91}, "undoped_in_a_uniform_background": {"gap_change_eV": -0.022, "fermi_level_above_the_conduction_edge_eV": 1.304, "absorption_edge's_rise_eV": 1.466, "optical_mass_in_electron_masses": 0.459, "unscreened_plasma_energy_eV": 1.91}, "undoped_with_rigid_bands": {"fermi_level_above_the_conduction_edge_eV": 1.299, "absorption_edge's_rise_eV": 1.483, "optical_mass_in_electron_masses": 0.46, "optical_mass_by_axis": {"across c": 0.478, "along c": 0.427}, "unscreened_plasma_energy_eV": 1.91, "states_at_the_fermi_level_per_eV_cm3": 2e+21}}, "band_at_the_fermi_surface": {"slope_over_the_undoped_band's": 1.0, "with_only_the_seven_nearest_put_down_to_the_array": 1.0, "with_the_array's_own_slowing": 0.98, "weight_kept_percent": 96, "on_the_dopant_percent": 3.1, "mostly_in_its_shell": "s", "on_the_replaced_atom_when_undoped_percent": 1.0}, "scattering_potential_for_electrons_eV_ang3": 73.0}, "agreement": "The methods agree on the number of free carriers. At the undoped lattice the gap narrows in HSE06, r²SCAN, TASK and LAK. Against the rigid bands', the optical mass changes by no more than 8% in HSE06, r²SCAN, TASK and LAK."}, "run_times": ["PBEsol relaxation of a doped cell in VASP, 6 runs (72 atoms): 195 to 333 s each on 8 vCPUs (AMD EPYC, Intel Xeon).", "r²SCAN relaxation of a doped cell in VASP, 3 runs (72 atoms): 1,233 to 4,435 s each on 32 vCPUs (AMD EPYC, Intel Xeon).", "r²SCAN bands of the doped cell in VASP (72 atoms): 797 s on 32 vCPUs (AMD EPYC).", "r²SCAN stress of the doped cell in VASP (72 atoms): 1,465 s on 16 vCPUs (AMD EPYC).", "r²SCAN stress of the undoped cell in VASP (72 atoms): 1,256 s on 16 vCPUs (AMD EPYC).", "r²SCAN bands of the undoped cell in VASP (72 atoms): 495 s on 32 vCPUs (AMD EPYC).", "r²SCAN bands of the undoped cell with carriers in a uniform background in VASP (72 atoms): 407 s on 32 vCPUs (Intel Xeon).", "TASK bands of the doped cell in VASP (72 atoms): 1,064 s on 32 vCPUs (AMD EPYC).", "TASK bands of the undoped cell in VASP (72 atoms): 586 s on 32 vCPUs (AMD EPYC).", "TASK bands of the undoped cell with carriers in a uniform background in VASP (72 atoms): 697 s on 32 vCPUs (AMD EPYC).", "LAK bands of the doped cell in VASP (72 atoms): 878 s on 32 vCPUs (AMD EPYC).", "LAK bands of the undoped cell in VASP (72 atoms): 437 s on 32 vCPUs (AMD EPYC).", "LAK bands of the undoped cell with carriers in a uniform background in VASP (72 atoms): 468 s on 32 vCPUs (AMD EPYC).", "HSE06 bands of the doped cell in VASP (72 atoms): 4,142 s on 32 vCPUs (AMD EPYC).", "HSE06 bands of the undoped cell in VASP (72 atoms): 3,300 s on 32 vCPUs (AMD EPYC).", "HSE06 bands of the undoped cell with carriers in a uniform background in VASP (72 atoms): 4,248 s on 32 vCPUs (AMD EPYC)."]}